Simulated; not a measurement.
{"formula": "Na2Ba4W2O11", "space_group": "Amm2", "property": "effective masses", "method": {"name": "r²SCAN without spin–orbit coupling or phonons, as the bare bands' conductivity masses, averaged over each edge's carriers at 300 K", "program": "The DFT code and BoltzTraP2 26.3.1", "known_error": "We have no test on bands as narrow as its holes', whose masses depend strongly on the functional, and whose real carriers often hop as small polarons, while in our tests the electrons' masses of 12 semiconductors were 8% off HSE06's."}, "notes": ["A carrier's mass is the harmonic mean over directions.", "The distance to the next band is the least at one k-point, among the states within 0.1 eV of the edge.", "Spin–orbit coupling on its heavy atoms can change the masses markedly.", "Coordinates of k are in the reciprocal axes of the conventional cell.", "The remaining notes are on the crystal's structure and ground state.", "In a wide-gap oxide of Ti, V, Nb, Ta, Mo or W, the gap in r²SCAN is typically 0 to 15% below the measured edge of absorption, by our tests."], "caution": "Some of these results are doubtful; see the notes after them.", "structure": {"cell": {"a": 8.541, "b": 8.299, "c": 8.398}, "sites": [["Na", "2a", 0, 0, 0], ["Na", "2b", 0.5, 0, 0.4676], ["Ba", "8f", 0.2222, 0.2465, 0.2555], ["W", "2a", 0, 0, 0.5058], ["W", "2b", 0.5, 0, 0.9895], ["O", "2a", 0, 0, 0.2735], ["O", "2a", 0, 0, 0.7309], ["O", "2b", 0.5, 0, 0.204], ["O", "4c", 0.2288, 0, 0.5069], ["O", "4c", 0.2775, 0, 0.9752], ["O", "4d", 0, 0.2301, 0.4987], ["O", "4e", 0.5, 0.2002, 0.8917]], "relaxed_in": "r²SCAN", "starting_structure": "a calculated one from the Materials Project"}, "values": {"electron_mass_mₑ": 2.3, "electron_masses_by_direction_mₑ": {"along a": 2.1, "along c": 2.2, "along b": 2.7}, "electron_density_of_states_mass_mₑ": 2.5, "effective_density_of_conduction_states_at_300_K_per_cm3": 1e+20, "conduction_bottom_at": "zone-boundary point k = (0, 0, 1)", "distance_to_the_next_conduction_band_eV": 0.04, "hole_mass_mₑ": 6.4, "hole_masses_by_direction_mₑ": {"along c": 4.6, "along b": 5.7, "along a": 13}, "hole_density_of_states_mass_mₑ": 8.2, "effective_density_of_valence_states_at_300_K_per_cm3": 5.8e+20, "valence_top_at": "Γ", "distance_to_the_next_valence_band_eV": 0.0}, "ground_state": {"method": "r²SCAN", "program": "dft", "energy_above_hull_meV_per_atom": 0, "magnetic_order": "none"}, "notes_on_the_results": {"notes": ["With spin–orbit coupling the valence top is at a point near k = (0.17, 0, 0), so the holes' masses may differ from these."]}, "run_times": {"this_property": ["r²SCAN single point with band energies, 5 runs (19 atoms, 32 k-points): from 9 s (bands at 42 k-points) to 80 s (bands at 320 k-points) on 16 vCPUs, summing to 3.6 min.", "r²SCAN single point with band energies (19 atoms, 32 k-points, bands at 1 k-point): 15 s on 4 vCPUs (Intel Xeon).", "BoltzTraP2, band interpolation and Boltzmann transport (19 atoms, 11 bands, 486 irreducible k-points): 4 s on 4 vCPUs (AMD EPYC).", "Together these used 59 vCPU-minutes."]}}